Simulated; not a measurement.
{"formula": "Mg3Ga4Al4", "space_group": "Immm", "property": "optical response and colour of a metal", "method": {"name": "r²SCAN", "program": "dft", "known_error": "In our tests on 21 metals, its reflectance near 633 nm missed the measured one by 4 percentage points in the median, but by 19 to 28 in copper, TiN and AuAl₂, and in an earlier test by 38 in VN."}, "notes": ["The spectrum is that of independent particles, without local fields or spin–orbit coupling. The free electrons' damping isn't calculated, but taken as 0.1 eV. The transitions between bands are smeared by 0.1 eV, and their lifetimes, which would smooth peaks and dips, are left out.", "A reflectance is a flat surface's at normal incidence, and the colour is that of its mirror reflection in daylight. They and ε are means over polarisations. The film is free-standing and has that mean ε, and the sunlight is AM1.5G. The sphere is far smaller than the wavelength, and a value for a range is a mean over photon energy. The dip is the lowest clear local minimum from 390 to 750 nm, and its place is only rough.", "The lowest plasmon is taken as the first energy at which ε₁ rises through zero with an ε₂ under 2, or under 5 if that zero is sharp. The strongest peak of energy loss can lie far higher. Over 8 eV ε₁ often grazes zero, so the plasmon can be many eV wide, and another zero could have counted. Its energy hasn't been tested against measurement."], "values": {"unscreened_plasma_energy_of_free_electrons_eV": 5.74, "least_unscreened_plasma_energy_over_polarisations_eV": 5.05, "polarisation_of_plasmon_and_onset": "along a", "lowest_plasmon_eV": 14.05, "interband_onset_eV": null, "reflectance_percent": {"450 nm": 76, "550 nm": 72, "633 nm": 67, "650 nm": 67}, "permittivity_at_633_nm": {"ε1": -14, "ε2": 34}, "dip_in_reflectance": {"wavelength_nm": 610, "reflectance_percent": 67}, "interband_ε2": {"0.5 eV": 91, "0.75 eV": 86, "1 eV": 64, "1.25 eV": 53, "1.5 eV": 43, "2 eV": 32, "3 eV": 17, "5 eV": 3.1}, "plasmonic_quality_−ε1/ε2_at_633_nm": 0.41, "colour_CIELAB": {"L*": 88, "a*": -3, "b*": -4, "C*": 5}, "sunlight_absorbed_by_an_opaque_piece_percent": 26, "daylight_through_a_10_nm_film_percent": 10, "width_of_hyperbolic_range_eV": 0.0, "absorption_of_a_small_sphere_in_water_um2_per_um3": {"400 to 700 nm": 6.7, "700 to 1350 nm": 3.1}, "mean_interband_ε2_from_800_to_2500_nm": 66}, "structure": {"cell": {"a": 4.014, "b": 7.471, "c": 13.614}, "sites": [["Mg", "2a", 0, 0, 0], ["Mg", "4j", 0.5, 0, 0.3842], ["Ga", "4h", 0, 0.1817, 0.5], ["Ga", "4i", 0, 0, 0.2224], ["Al", "8l", 0, 0.3006, 0.3263]], "relaxed_in": "r²SCAN", "starting_structure": "a calculated one from the Alexandria database"}, "ground_state": {"method": "r²SCAN", "program": "dft", "energy_above_hull_meV_per_atom": 74, "magnetic_order": "none"}, "notes_on_the_results": {"notes": ["The free electrons' plasma energy is 5.74 eV (6.5 along a, 5.6 along b and 5.0 along c). The plasmon is given for light polarised along a, where the crystal conducts best. That polarisation's ε₁ first rises through zero at 1.80 eV, but with an ε₂ of 20 that is too damped to count as a plasmon. The lowest zero that is sharp, or has little loss, is the plasmon at 14.05 eV.", "For light polarised along a, the ε₂ of the transitions between bands is already over 1 at 0.3 eV, the lowest energy that is looked at, so no onset is given. A clear window, in which it stays under 1 just above the plasmon, is looked for only where the plasmon lies under 5 eV.", "At 633 nm, by axis, ε is 6.0 + 20i along a, −29 + 36i along b and −20 + 47i along c. Depending on the polarisation, it reflects 50% along a, 78% along b and 74% along c, a contrast of 28 points.", "Between 0.5 and 5 eV, a small sphere of it in water absorbs with its most prominent peak at 1.80 eV, where its cross-section for each volume is 5.5 μm² per μm³ and ε is 0.02 + 20i for the polarisation that absorbs most. By 5 eV that cross-section has risen further, to 56. The sphere's plasmon needs ε₁ near −3.5 and a small ε₂.", "From 1.80 eV to 2.31 eV, ε₁ is negative for one polarisation and positive for another, and that is the widest of several such stretches. But to count as hyperbolic it has to be larger in size than ε₂ in both, and no such range is 0.05 eV wide. Within that stretch it comes nearest at 2.08 eV, where ε is 16 + 21i along a, −26 + 33i along b and −23 + 38i along c."]}, "run_times": {"this_property": ["r²SCAN single point with independent-particle optics (11 atoms, 288 k-points, 144-point k-mesh for the optics, 109 bands, k·p interpolation between the k-points): 89 s on 4 vCPUs (AMD EPYC)."]}}